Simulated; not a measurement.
{"formula": "Ti2OF5", "space_group": "I4/mmm", "property": "magnetic ground state among collinear orders", "method": {"name": "r²SCAN", "program": "dft", "known_error": "On oxides and halides that come out as metals without a U in our tests, it told rightly whether a magnet has a net moment or is an antiferromagnet in 25 of 44, and gave moments to 32 of 38 that have no magnetic order. Its competing phases and elements may have used any of our builds. Put on one zero, their energies agreed within 0.13 meV per atom in nine of ten, but about one magnetic run in fifty ended in another state."}, "notes": ["The moments are spins alone, and a site's is that within a sphere whose radius is about 0.4 of its atom's shortest bond.", "The polarisation is averaged over about 0.1 eV.", "Without a U, r²SCAN can turn an insulating oxide or halide with moments into a metal.", "r²SCAN can give a metal moments that are too large, or that the real one lacks, and can choose the wrong order."], "caution": "Some of these results are doubtful; see the notes after them.", "values": {"magnetic_order": "ferromagnetic", "kind_of_order_is_decided_in_this_method": true, "net_moment_μB_per_formula_unit": 1.0, "magnetisation_T": 0.1, "site_moments_μB": {"Ti": 0.36, "O": -0.06}, "spin_polarisation_at_fermi_level_percent": 100, "whole_band_gap_of_the_insulating_spin_eV": 4.34, "list_of_orders": [{"order": "parallel spins", "energy_meV_per_magnetic_atom": 0}, {"order": "spins opposed in none of the Ti–Ti pairs at 3.58 Å, half at 3.90 Å and none at 4.01 Å", "energy_meV_per_magnetic_atom": 24}, {"order": "spins opposed in all of the Ti–Ti pairs at 3.58 Å, none at 3.90 Å and all at 4.01 Å", "energy_meV_per_magnetic_atom": 25}, {"order": "spins opposed in none of the Ti–Ti pairs at 3.58 Å, half at 3.90 Å and all at 4.01 Å", "energy_meV_per_magnetic_atom": 28}]}, "structure": {"cell": {"a": 5.507, "c": 7.593}, "sites": [["Ti", "4e", 0, 0, 0.236], ["O", "2a", 0, 0, 0], ["F", "2b", 0, 0, 0.5], ["F", "8f", 0.25, 0.25, 0.25]], "relaxed_in": "r²SCAN", "starting_structure": "a calculated one, made by putting other elements into a structure from the Materials Project or the Crystallography Open Database and relaxing it with the learned potential PET-OMat"}, "ground_state": {"method": "r²SCAN", "program": "dft", "energy_above_hull_meV_per_atom": 2}, "notes_on_the_results": {"notes": ["By their coarse meshes of k-points, the list's energies can be several meV off.", "The crystal's relaxation began in space group Imm2 with 8 atoms in the primitive cell, and ended within 0.03 Å of the higher symmetry of space group I4/mmm.", "The pairs that O or F bridges at over 140° are Ti–O–Ti at 3.58 Å (180°); and Ti–F–Ti at 3.90 Å (180°) and 4.01 Å (180°).", "This is the lowest state found from ten collinear starts. The list's distances and energies, per Ti, are from rougher runs with fewer k-points, on the structure relaxed from parallel spins. With the two compared states relaxed and with the full k-points, the best other state lies 22 meV per Ti higher. The list leaves out further states, from +29 up.", "It is a half-metal, with its gap in the minority spin."]}}